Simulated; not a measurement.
{"reaction": "[GeF₂(OH)₂(H₂O)₂] + 2 e⁻ ⇌ [GeOF₂]²⁻ + 3 H₂O", "what": "Reduction of Ge(IV) with 2 × fluoride, at a net charge of 0, to Ge(II), with no proton", "ligand": {"name": "fluoride", "as_a_neutral_molecule": "HF", "SMILES_without_its_movable_protons,_and_with_its_donors_numbered": "[F-:1]"}, "about": "An equilibrium in water at 25 °C and infinite dilution, of the sort that decides what wet etches, cleans and polishes dissolve and keep in solution. A complex here has one central atom, and is given in its lowest form found, with whatever number of bound waters that has. Ions and ligands are crossed to fill series, so many of these species would really precipitate, polymerise or react further, or form too slowly to be seen, and none of that is considered.", "series": ["Reduction of M(IV) with 2 × fluoride, at a net charge of 0, to M(II), with no proton", "Reduction of Ge(IV) with 2 × L, at a net charge of 0, to Ge(II), with no proton", "Reduction of Ge(IV) with n × fluoride, at a net charge of 0, to Ge(II), with no proton", "Reduction of Ge(IV) with 2 × fluoride, at a net charge of q, to Ge(II), with no proton"], "method": {"solvent": "There are two models of the water, both inside a continuum. The fuller one gives each solute 12 explicit outer waters, beyond any that are bound to its centre. The other has no outer waters. The continuum has no hydrogen bonds, and hydrates small or highly charged ions too weakly, so without outer waters a reaction that neutralises charge is often too favourable by many powers of ten.", "structures": "The learned potential OrbMol-v2, with a cheap continuum and corrections from DFT, searched the number of bound waters, the donors, the protons' places, the shape and the conformation. The lowest forms were then relaxed in B3LYP-D4 by PySCF, in C-PCM water with SMD's radii, with def2-SVP on H to F, def2-TZVP on heavier atoms (less the main groups' f functions), and diffuse functions on N, chalcogens and halogens. They were ranked by their free energy in ωB97M-V, the main method, less 8 kJ/mol for each bound water, which is our estimate of its gain from outer waters. The lowest was given outer waters, as were any close second and any likely form with one or two more bound waters, which may last only among outer ones. The lowest of those was then taken, by that method and the potential's vibrations, or by DFT's own where those were in doubt. It's used in every method. The model with no outer waters uses the form from which that cluster was begun, which needn't be its own lowest. Except under its clusters, a species is described below as it is with no outer waters.", "outer_waters": "The learned potential searched about 250 arrangements of the outer waters on that form, and B3LYP-D4 relaxed the whole of the likeliest cluster in which the solute keeps its protons and ligands. Its vibrations are from one-sided differences of DFT's forces, less the potential's estimate of their anharmonic error. A solute X has the chemical potential of X(H₂O)₁₂, less that of (H₂O)₁₂ at a twelfth of the liquid's concentration. One minimum so stands for the liquid's many arrangements. Bound waters may come off as it relaxes, which leaves more than 12 outer ones, and those further ones are subtracted at water's own chemical potential. The solute's conformation isn't searched again among the waters, so it may keep an inner hydrogen bond that they would really open. A free ligand, or an ion with only water's ligands, usually has the mean of two or three independent searches. Any CCSD(T) value with outer waters is ωB97M-V's, plus what CCSD(T) changes in the reaction without them, in which each proton is for this counted as H₃O⁺ less H₂O. There is none if a species has another form among the waters.", "free_energies": "All methods share the terms for nuclear motion: a rigid rotor with B3LYP-D4's unscaled harmonic vibrations, from differences of its forces, with Grimme's free-rotor entropy for modes under about 100 cm⁻¹. Small imaginary wavenumbers, which waters' nearly free turns often give, count as real. The terms include the spin's multiplicity and the symmetry number, which for a complex and its clusters is that of its donors on the nearest ideal polyhedron, halved if it's chiral and its ligand isn't. A linear complex has the whole molecule's, if that is larger. Other forms, conformers and orbital degeneracy aren't counted. Solutes are at 1 mol/L, and water is the pure liquid.", "energies": "Final energies are single points by PySCF, in the def2-TZVPD basis with density fitting, in SMD's continuum of water at 25 °C, with SMD18's radii for Br and I and at least 2 Å for each metal. Elements past Kr have def2's scalar-relativistic core potentials, and there is no other relativity, no spin–orbit coupling and no counterpoise correction. The second continuum is C-PCM, with 1.2 times the van der Waals radii (1.32 Å for H, and at least 2.4 Å for metals) and no surface tensions. The values in a vacuum are on the same structures. There most ions with two or more negative charges don't bind their last electrons, which only the basis holds in. CCSD(T) is a composite estimate of its basis limit in a vacuum, with ωB97M-V's solvation energy added: Hartree–Fock in quadruple zeta, MP2's correlation extrapolated from triple and quadruple zeta (both by PySCF), and Psi4's DLPNO-CCSD(T) less its local MP2 in triple zeta, with its normal cut-offs, but for a tight one on pairs and looser ones on triples. The bases are jun-cc-pV(n+d)Z for H, B to F and Al to Cl, cc-pwCVnZ for the d block, and aug-cc-pwCVnZ less its highest diffuse shell for the heavier p block, with core potentials from Cu on. The d block's outer cores and the heavier p block's d shells are correlated, and other cores are frozen. On 14 small reactions of ours, the local approximation was 0.014 eV (0.6% of their mean size) from canonical CCSD(T) on average, and at most 0.04 eV (3%), and bound every complex a little too weakly.", "water": "With outer waters, a water molecule's chemical potential is the step from (H₂O)₁₂ to (H₂O)₁₃, by the means of about 16 searches of each. Without them, it's that of one molecule in the continuum, at 55.34 mol/L.", "protons": "With outer waters, the proton's chemical potential is calculated, as the step from (H₂O)₁₂ to H⁺(H₂O)₁₂. Without them it isn't calculated: its hydration free energy is −1112.5 kJ/mol, which Tissandier and colleagues derived from measurements (as given by Kelly, Cramer and Truhlar, J. Phys. Chem. B 111, 408).", "electrons": "The electron is at the standard hydrogen electrode, with H₂ gas at 1 bar calculated in the same method.", "properties": "Charges, spins and Wiberg's bond orders are of ωB97M-V's orbitals in SMD, in intrinsic atomic orbitals that are built on the free atoms' Hartree–Fock orbitals. The frontier levels are that calculation's too, where the lowest empty one is often a diffuse state, and the dipole is about the centre of mass.", "tests": "Of 464 species that were searched again with twice the starts, 13 came out over 14 kJ/mol lower with outer waters, which is 2.5 powers of ten in a constant, and 13 as much higher. The largest fall was 25 kJ/mol. Of 925 searches of outer waters on ions that had several, 1 ended over 25 kJ/mol above their middle one, or the lower of two. Such a stray is left out, but wouldn't be noticed in a complex with a ligand, which nearly always has only one. In 189 reactions with no outer waters, ωB97M-V/def2-QZVPPD was 2.9 kJ/mol from the main method on average (4.2% of their free energies' mean size). In 189 reactions with no outer waters, ωB97M-V by Psi4 was 0.9 kJ/mol from the main method on average (1.3% of their free energies' mean size).", "runs": "The runs below include those on rival forms, whose warnings needn't apply to the forms that are used."}, "results": [{"model": "with 12 outer waters", "equation": "[GeF₂(OH)₂(H₂O)₂] + 2 e⁻ ⇌ [GeOF₂]²⁻ + 3 H₂O", "known_error": "Against 76 potentials that were measured, or follow from measured constants, ωB97M-V's values with 12 outer waters were 0.20 V off on average (34% of their mean size), with a mean error of +0.12. The other methods' average misses were: PBE0-D3(BJ) 0.19, r²SCAN-D4 0.31, CCSD(T) 0.08 (on 12). Between like-charged cases that differ only in the ion or the ligand, the 104 changes were off by 35% of their measured mean size, and 96% of the 83 of 0.2 V or more had the right sign. Within one oxidation state, the 46 changes were off by 14% of their measured mean size, and 100% of the 35 of 0.2 V or more had the right sign. The check of ωB97M-V, whose marks were 0.3 V, 50% and 85%, was passed. For the 2 with this case's charges, the mean error was −0.18. Too few have this ion or this ligand to give an error for those.", "scatter": "Independent searches of one solute's outer waters scatter by about 6 kJ/mol, which here is a standard deviation of about 0.04 in the value.", "standard potential against the hydrogen electrode, in V": {"ωB97M-V": -0.73, "PBE0-D3(BJ)": -0.56, "r²SCAN-D4": -0.71, "CCSD(T)": -0.62}, "agreement": "The 4 methods agree in sign, and span 0.17, or 23% of ωB97M-V's value. They share the structures and the model of the water, whose errors aren't in that spread."}, {"model": "with no outer waters", "equation": "[GeF₂(OH)₂(H₂O)₂] + 2 e⁻ ⇌ [GeOF₂]²⁻ + 3 H₂O", "known_error": "Against 76 potentials that were measured, or follow from measured constants, ωB97M-V's values with no outer waters were 0.47 V off on average (83% of their mean size), with a mean error of +0.43. The other methods' average misses were: PBE0-D3(BJ) 0.36, r²SCAN-D4 0.27, LC-ωPBE-D3(BJ) 0.44, CCSD(T) 0.29 (on 12). Between like-charged cases that differ only in the ion or the ligand, the 104 changes were off by 29% of their measured mean size, and 99% of the 83 of 0.2 V or more had the right sign. Within one oxidation state, the 46 changes were off by 18% of their measured mean size, and 100% of the 35 of 0.2 V or more had the right sign. The check of ωB97M-V, whose marks were 0.3 V, 50% and 85%, was missed. For the 2 with this case's charges, the mean error was −0.12. Too few have this ion or this ligand to give an error for those.", "standard potential against the hydrogen electrode, in V": {"ωB97M-V": -0.73, "PBE0-D3(BJ)": -0.85, "r²SCAN-D4": -0.95, "LC-ωPBE-D3(BJ)": -0.93, "CCSD(T)": -0.72}, "agreement": "The 5 methods agree in sign, and span 0.23, or 32% of ωB97M-V's value. They share the structures and the model of the water, whose errors aren't in that spread.", "in_another_continuum": {"ωB97M-V in C-PCM": -0.91}}], "free_energy's_parts_kJ_per_mol, with H₂ as the reductant": {"ωB97M-V energy in a vacuum": 3408.5, "ωB97M-V SMD solvation": -905.2, "the protons' cited hydration": -2225.1, "B3LYP-D4 nuclear motion, with spin and symmetry": -136.8, "total with no outer waters": 141.5, "ωB97M-V change to the model with outer waters": 0.3, "total with 12 outer waters": 141.8}, "species": [{"species": "[GeF₂(OH)₂(H₂O)₂]", "spin": "singlet", "coordination_number": 6, "shape": "octahedral", "opposite_each_other": ["F and H₂O", "F and H₂O", "OH and OH"], "bonds_to_the_centre": [{"donor": "F", "B3LYP-D4_lengths_Å": [1.814, 1.814], "ωB97M-V_bond_orders": [0.54, 0.54]}, {"donor": "OH", "B3LYP-D4_lengths_Å": [1.814, 1.814], "ωB97M-V_bond_orders": [0.7, 0.7]}, {"donor": "H₂O", "B3LYP-D4_lengths_Å": [2.102, 2.103], "ωB97M-V_bond_orders": [0.32, 0.32]}], "ωB97M-V_charges_e": {"Ge": 1.79, "F, on average": -0.62, "OH, on average": -0.49, "H₂O, on average": 0.22}, "most_positive_proton": {"on": "O", "ωB97M-V_charge_e": 0.445, "B3LYP-D4_bond_length_Å": 0.973}, "ωB97M-V_levels_eV": {"highest filled": -11.369, "lowest empty": 0.485}, "ωB97M-V_dipole_D": 11.53, "ωB97M-V_SMD_solvation_energy_kJ_per_mol": -153.7, "CCSD_T1_diagnostic": 0.0126, "B3LYP-D4_zero_point_energy_kJ_per_mol": 213.5, "symmetry_number": 2, "searched": {"relaxations by the learned potential": 264, "constitutions ranked by DFT": 10, "forms that DFT began to relax": 8}, "other_forms": [{"form": "[GeF₂(OH)₂(H₂O)]", "spin": "singlet", "shape": "trigonal bipyramidal", "donors": {"F": 2, "OH": 2, "H₂O": 1}, "free_energy_above_it_with_no_outer_waters_kJ_per_mol": {"ωB97M-V": -16.9, "PBE0-D3(BJ)": -21.7, "r²SCAN-D4": -14.3, "LC-ωPBE-D3(BJ)": -22.3}}, {"form": "[GeF₂(OH)₂]", "spin": "singlet", "shape": "tetrahedral", "donors": {"F": 2, "OH": 2}, "free_energy_above_it_with_no_outer_waters_kJ_per_mol": {"ωB97M-V": -13.9, "PBE0-D3(BJ)": -23.0, "r²SCAN-D4": -7.5, "LC-ωPBE-D3(BJ)": -23.7}}], "B3LYP-D4_harmonic_wavenumbers_cm⁻¹": "71 137 147 157 172 187 207 235 235 243 258 281 289 316 322 484 509 551 555 609 673 687 716 953 955 1558 1559 3719 3723 3792 3793 3798 3799", "B3LYP-D4_atoms_Å": "Ge 0.000 0.000 0.000; F 0.840 -0.771 -1.411; F -0.899 -1.501 0.481; O -1.329 0.740 -0.989; O 1.343 -0.226 1.199; O -0.995 1.029 1.540; O 1.068 1.769 -0.391; H -1.230 0.465 -1.913; H 1.226 -1.075 1.653; H -1.574 1.753 1.243; H -0.403 1.400 2.217; H 1.690 2.034 0.309; H 0.507 2.542 -0.578", "forms_compared_with_outer_waters": {"about": "Each is from its own search, and as DFT left it. Their free energies are by ωB97M-V and the learned potential's vibrations, and are unsure by about 10 kJ/mol. ", "forms": [{"form": "[GeF₂(OH)₂(H₂O)₂]", "spin": "singlet", "shape": "octahedral", "donors": {"F": 2, "OH": 2, "H₂O": 2}, "free_energy_kJ_per_mol": 0}, {"form": "[GeF₂(OH)₂(H₂O)]", "spin": "singlet", "shape": "trigonal bipyramidal", "donors": {"F": 2, "OH": 2, "H₂O": 1}, "free_energy_kJ_per_mol": 10}]}, "its_clusters_with_outer_waters": [{"hydrogen_bonds_given_to_the_outer_waters": 5, "hydrogen_bonds_taken_from_them": 5, "ωB97M-V_charge_on_them_e": 0.15, "B3LYP-D4_bonds_to_the_centre_Å": {"F": [1.856, 1.856], "OH": [1.834, 1.841], "H₂O": [1.963, 1.979]}, "ωB97M-V_chemical_potential_less_that_with_no_outer_waters_kJ_per_mol": -16.5}], "the_first_cluster's_B3LYP-D4_atoms_Å": "Ge 0.000 0.000 0.000; F 0.781 -0.993 -1.360; F -0.942 -1.497 0.565; O -1.362 0.515 -1.115; O 1.367 -0.371 1.177; O -0.857 1.062 1.411; O 1.076 1.566 -0.551; H -1.409 -0.094 -1.867; H 1.525 -1.336 1.249; H -1.534 1.820 1.220; H -0.263 1.322 2.159; H 1.596 2.045 0.174; H 0.663 2.287 -1.106; O 2.612 -2.892 1.083; H 2.891 -3.315 1.909; H 3.356 -2.311 0.839; O -4.702 1.150 1.441; H -4.308 0.260 1.261; H -4.982 1.119 2.368; O -2.374 2.969 -1.682; H -2.067 2.038 -1.550; H -1.526 3.441 -1.826; O 1.168 5.190 0.285; H 1.816 5.894 0.134; H 1.673 4.456 0.712; O 3.291 -0.663 -2.331; H 3.324 0.140 -2.872; H 2.351 -0.747 -2.059; O 4.948 2.153 0.980; H 4.699 1.237 0.687; H 5.376 2.560 0.211; O 4.007 -0.312 0.332; H 3.894 -0.406 -0.643; H 3.082 -0.183 0.648; O 2.365 2.934 1.274; H 2.060 2.532 2.117; H 3.333 2.728 1.199; O 0.268 3.773 -1.830; H 0.613 4.396 -1.137; H 0.758 3.973 -2.643; O -3.640 -1.307 0.830; H -2.662 -1.368 0.755; H -3.886 -1.990 1.472; O -2.612 2.864 1.041; H -2.600 3.039 0.066; H -3.421 2.314 1.194; O 1.173 1.371 3.186; H 1.408 0.564 2.661; H 1.183 1.119 4.121"}, {"species": "[GeOF₂]²⁻", "spin": "singlet", "coordination_number": 3, "shape": "trigonal pyramidal", "bonds_to_the_centre": [{"donor": "F", "B3LYP-D4_lengths_Å": [1.969, 1.97], "ωB97M-V_bond_orders": [0.45, 0.45]}, {"donor": "O", "B3LYP-D4_lengths_Å": [1.763], "ωB97M-V_bond_orders": [1.11]}], "ωB97M-V_charges_e": {"Ge": 0.7, "F, on average": -0.71, "O": -1.28}, "ωB97M-V_levels_eV": {"highest filled": -7.611, "lowest empty": 1.62}, "ωB97M-V_dipole_D": 6.02, "ωB97M-V_SMD_solvation_energy_kJ_per_mol": -966.4, "CCSD_T1_diagnostic": 0.0213, "B3LYP-D4_zero_point_energy_kJ_per_mol": 12.4, "symmetry_number": 1, "searched": {"relaxations by the learned potential": 132, "constitutions ranked by DFT": 2, "forms that DFT began to relax": 7}, "B3LYP-D4_harmonic_wavenumbers_cm⁻¹": "187 223 270 336 362 689", "B3LYP-D4_atoms_Å": "Ge 0.000 0.000 0.000; F 0.761 -0.955 1.546; F 1.091 1.579 0.440; O 1.033 -0.681 -1.256", "its_clusters_with_outer_waters": [{"hydrogen_bonds_given_to_the_outer_waters": 0, "hydrogen_bonds_taken_from_them": 6, "ωB97M-V_charge_on_them_e": -0.6, "B3LYP-D4_bonds_to_the_centre_Å": {"F": [1.948, 1.997], "O": [1.781]}, "ωB97M-V_chemical_potential_less_that_with_no_outer_waters_kJ_per_mol": -57.4}], "the_first_cluster's_B3LYP-D4_atoms_Å": "Ge 0.000 0.000 0.000; F 0.385 -1.473 1.214; F 0.930 1.247 1.252; O 1.387 -0.256 -1.087; O 3.323 -4.247 0.155; H 3.719 -3.641 -0.516; H 3.096 -3.666 0.925; O 1.539 -2.360 -2.628; H 1.423 -1.572 -1.996; H 1.195 -3.144 -2.146; O 4.190 1.580 -3.142; H 4.298 2.530 -2.989; H 3.213 1.451 -3.286; O -0.521 2.551 3.099; H -1.296 2.893 2.628; H -0.006 2.072 2.409; O 2.511 -2.705 2.260; H 3.125 -2.018 2.611; H 1.747 -2.207 1.885; O 4.214 -2.549 -1.873; H 3.313 -2.546 -2.273; H 4.264 -1.653 -1.463; O 1.529 1.094 -3.351; H 1.423 0.611 -2.469; H 1.342 0.402 -4.020; O 4.191 -0.737 3.280; H 4.008 0.029 2.672; H 5.124 -0.954 3.135; O 1.002 -1.189 -4.999; H 0.060 -1.259 -5.214; H 1.118 -1.726 -4.173; O 0.866 -4.545 -1.008; H 1.755 -4.517 -0.565; H 0.828 -5.409 -1.444; O 3.608 1.286 1.569; H 3.854 0.874 0.703; H 2.625 1.317 1.521; O 3.950 -0.001 -0.812; H 4.168 0.593 -1.563; H 2.934 -0.105 -0.878"}], "run_times": ["a search by a learned potential (OrbMol-v2, with a cheap continuum), with single points by B3LYP-D4 in C-PCM water in PySCF, 2 runs (3 to 13 atoms): 18 to 105 s each on 8 vCPUs (AMD EPYC).", "relaxation of the likeliest forms by B3LYP-D4 in C-PCM water, in PySCF, 2 runs (13 atoms): 73 to 201 s each on 8 vCPUs (AMD EPYC).", "a search by a learned potential (OrbMol-v2, with a cheap continuum), with single points and forces by B3LYP-D4 in C-PCM water in PySCF, 2 runs (7 to 13 atoms): 57 to 139 s each on 8 vCPUs (AMD EPYC, Intel Xeon).", "relaxation of the likeliest forms by B3LYP-D4 in C-PCM water, in PySCF, 2 runs (3 to 7 atoms): 17 to 198 s each on 4 vCPUs (AMD EPYC).", "vibrations by B3LYP-D4 in C-PCM water, in PySCF, 5 runs (2 to 10 atoms): 5 to 143 s each on 4 vCPUs (AMD EPYC).", "def2-TZVPD single points in PySCF, in four functionals in SMD water, and in ωB97M-V also in C-PCM and a vacuum, 10 runs (2 to 13 atoms): 5 to 210 s each on 4 vCPUs (AMD EPYC, Intel Xeon).", "vibrations by B3LYP-D4 in C-PCM water, in PySCF (13 atoms): 135 s on 16 vCPUs (Intel Xeon).", "a search of outer waters by a learned potential (OrbMol-v2, with a cheap continuum), 3 runs (40 to 49 atoms): 674 to 1,058 s each on 32 vCPUs (AMD EPYC).", "relaxation with outer waters by B3LYP-D4 in C-PCM water, in PySCF, 3 runs (40 to 49 atoms): 541 to 958 s each on 16 vCPUs (AMD EPYC, Intel Xeon).", "def2-TZVPD single points in PySCF, in three functionals in SMD water, 3 runs (40 to 49 atoms): 611 to 1,012 s each on 16 vCPUs (AMD EPYC, Intel Xeon).", "vibrations with outer waters by B3LYP-D4 in C-PCM water, in PySCF, 3 runs (40 to 49 atoms): 962 to 1,379 s each on 32 vCPUs (AMD EPYC).", "a search for forms with more bound waters by a learned potential (OrbMol-v2, with a cheap continuum), with single points by B3LYP-D4 in C-PCM water in PySCF (7 atoms): 21 s on 8 vCPUs (AMD EPYC).", "relaxation by B3LYP-D4 in C-PCM water, in PySCF (2 atoms): 17 s on 4 vCPUs (AMD EPYC)."]}